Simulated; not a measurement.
{"formula": "FePd7", "space_group": "I4/mmm", "property": "magnetic moments under pressure", "method": {"name": "r²SCAN, from cells of slightly less and more volume with the shape and atoms relaxed, at 0 K", "program": "dft", "known_error": "In our tests of r²SCAN on three strongly magnetic metals, the net moment's fall with pressure was within 12% of the measured one in two of them, but three times too small in YFe₂, and in 29 crystals whose d ln m/d ln V was 1 or more, another meta-GGA found no magnetic order in half, and typically differed by a factor of two in the rest."}, "notes": ["The remaining notes are on the crystal's structure and ground state.", "r²SCAN puts the magnetic metals Cr, Fe and Co too low in energy beside many of their compounds, so one that has been made can seem unstable, most of all where that element is among its competing phases.", "r²SCAN can give a metal moments that are too large, or that the real one lacks, and can choose the wrong order."], "structure": {"cell": {"a": 3.892, "c": 15.489}, "sites": [["Fe", "2a", 0, 0, 0], ["Pd", "2b", 0, 0, 0.5], ["Pd", "4e", 0, 0, 0.2511], ["Pd", "8g", 0, 0.5, 0.1205]], "relaxed_in": "r²SCAN", "starting_structure": "a calculated one from the Alexandria database"}, "values": {"log_moment_slope_with_log_volume": 0.16, "hydrostatic_bulk_modulus_GPa": 185}, "ground_state": {"method": "r²SCAN", "program": "dft", "energy_above_hull_meV_per_atom": 5, "magnetic_order": "ferromagnetic"}, "notes_on_the_results": {"notes": ["With 2% less and more volume (steps of 0.02 in ln V), and the shape and atoms relaxed, in the same magnetic order, the pressure changes by +3.89 and −3.49 GPa, which is a bulk modulus of 185 GPa. Each 1% of volume changes a by 0.34% and c by 0.31%.", "The integral of the spin density's size, which is 0.80 μB per atom, changes by −0.32% when squeezed and by +0.31% when stretched, so d ln m/d ln V is 0.16. The net moment changes by −0.012 and +0.011 μB per formula unit."]}, "run_times": {"this_property": ["r²SCAN relaxation in a fixed cell, 5 runs (8 atoms, 800 k-points, spin-polarised): from 14 s to 28 s (both of those: 3 steps) on 16 vCPUs (AMD EPYC), summing to 95 s."]}}